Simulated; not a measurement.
{"formula": "Hf4CuC2S", "space_group": "P-6m2", "property": "magnetic ground state among collinear orders", "method": {"name": "r²SCAN", "program": "dft", "known_error": "On metals with no moment on V to Ni or in an f shell in our tests, it told rightly whether a magnet has a net moment or is an antiferromagnet in 4 of 7, gave moments to 7 of 18 that have no magnetic order, and made weak magnets' moments several times too large. Its competing phases and elements may have used any of our builds. Put on one zero, their energies agreed within 0.13 meV per atom in nine of ten, but about one magnetic run in fifty ended in another state."}, "notes": ["The moments are spins alone, and a site's is that within a sphere whose radius is about 0.4 of its atom's shortest bond.", "A label such as Hf2 counts that element's sites, in the structure's order.", "The values with spin–orbit coupling rest on a further run, with no atom moved and the spins started along c. All the others leave it out.", "The polarisation is averaged over about 0.1 eV."], "caution": "Some of these results are doubtful; see the notes after them.", "structure": {"cell": {"a": 3.321, "c": 12.69}, "sites": [["Hf", "2g", 0, 0, 0.357], ["Hf", "2h", "1/3", "2/3", 0.1607], ["Cu", "1a", 0, 0, 0], ["C", "2i", "2/3", "1/3", 0.2612], ["S", "1d", "1/3", "2/3", 0.5]], "relaxed_in": "r²SCAN", "starting_structure": "a calculated one from the Open Quantum Materials Database"}, "values": {"magnetic_order": "ferromagnetic", "kind_of_order_is_decided_in_this_method": false, "net_moment_μB_per_formula_unit": 0.67, "magnetisation_T": 0.064, "site_moments_μB": {"Hf2": 0.06, "Cu": 0.07}, "spin_polarisation_at_fermi_level_percent": 2, "with_spin_orbit": {"net_spin_moment_μB_per_formula_unit": 0.0}, "without_it_on_the_same_k_points": {"net_spin_moment_μB_per_formula_unit": 0.64}, "list_of_orders": [{"order": "parallel spins", "energy_meV_per_magnetic_atom": -4.2}, {"order": "no moments", "energy_meV_per_magnetic_atom": 0}]}, "ground_state": {"method": "r²SCAN", "program": "dft", "energy_above_hull_meV_per_atom": 99}, "notes_on_the_results": {"notes": ["By their coarse meshes of k-points, the list's energies can be several meV off.", "The magnetic order is undecided, since the lowest states are too close to rank with confidence. One of them has no moments, and the values are for another. DFT often gives a metal weak moments that the real one lacks, so this one's may not be real.", "This is the lowest state found from seven collinear starts. The list's distances and energies, per magnetic atom, are from rougher runs with fewer k-points, on the structure relaxed from parallel spins. With the two compared states relaxed and with the full k-points, the best other state lies 1.1 meV per magnetic atom higher. Most of the moment lies outside the spheres of the atoms that count as magnetic, so these energies aren't couplings between those atoms' spins. The atoms that count as magnetic here are half of the Hf and all of the Cu.", "Its states at the Fermi level have no value with spin–orbit coupling, since the ground state and the further runs with it and without it don't all have the same net moment, which may or may not be the coupling's doing.", "The moments vanish in a run with spin–orbit coupling, so the magnetic order that is given may exist only without it."]}}